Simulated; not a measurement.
{"formula": "Mg2V3O8", "space_group": "P6_3mc", "property": "phonon spectrum", "method": {"name": "harmonic phonons by finite displacements in r²SCAN+U", "program": "Our DFT code for the forces and phonopy 4.13 for the dynamical matrices, with our own scripts for the force constants, their interpolation and the sums", "known_error": "In our tests of r²SCAN, 11 of 136 crystals with a measured structure had an imaginary mode, and in 7 crystals whose lowest mode was at 20i to 73i cm⁻¹, VASP's lay within 9 cm⁻¹ of it. Those tests had phonopy's usual interpolation, and not this one, which hasn't been tested against measurement. It's least sure for the softest sound waves, which it can make too stiff or too soft, above all in layers, chains or molecules."}, "notes": ["The force constants are from frozen waves at 4 distinct wavevectors, on a superlattice that is at least 11 Å across.", "The LO–TO splitting is from Born charges and ε∞ found by perturbation theory in our DFT code with PBEsol+U, on the crystal as relaxed in PBEsol+U, with a U of 2.4 eV on V, so the longitudinal modes and the highest frequency are less sure than the rest.", "The zone's boundary is listed only where a wave doubles the cell.", "A negative frequency is an imaginary one.", "The remaining notes are on the crystal's structure and ground state.", "r²SCAN+U can choose the wrong magnetic order, or give one to a crystal that really has none.", "A U can give moments to a compound with one d electron that really has none, as it does the metal SrVO₃, and VO₂, whose ions really pair."], "caution": "Some of these results are doubtful; see the notes after them.", "structure": {"cell": {"a": 5.808, "c": 9.378}, "sites": [["Mg", "2b", "1/3", "2/3", 0], ["Mg", "2b", "1/3", "2/3", 0.4034], ["V", "6c", 0.1617, 0.8383, 0.6792], ["O", "2a", 0, 0, 0.067], ["O", "2b", "1/3", "2/3", 0.7903], ["O", "6c", 0.1641, 0.8359, 0.2765], ["O", "6c", 0.4823, 0.5177, 0.5597]], "relaxed_in": "r²SCAN+U (U = 1 eV on V)", "starting_structure": "a calculated one from the Materials Project"}, "values": {"has_imaginary_modes": true, "most_imaginary_frequency_cm-1": -536, "most_imaginary_at": "Γ", "highest_frequency_cm-1": 752, "optical_frequencies_at_gamma_cm-1": [-536, -533, 84, 86, 89, 89, 138, 138, 149, 149, 167, 210, 210, 217, 217, 231, 231, 253, 266, 266, 271, 271, 294, 312, 312, 314, 314, 336, 341, 341, 341, 349, 353, 353, 362, 364, 364, 366, 373, 407, 407, 429, 429, 440, 440, 447, 447, 453, 455, 491, 491, 494, 494, 513, 536, 540, 540, 552, 552, 589, 607, 622, 622, 625, 625, 643, 647, 647, 647, 657, 658, 658, 709, 714, 748], "frequencies_at_zone_boundary_cm-1": {"A": [-534, -534, 60, 60, 60, 60, 85, 85, 116, 116, 143, 143, 143, 143, 211, 211, 211, 211, 254, 254, 254, 254, 269, 269, 285, 285, 285, 285, 337, 337, 337, 337, 350, 350, 350, 350, 356, 356, 361, 361, 383, 383, 422, 422, 422, 422, 444, 444, 444, 444, 456, 456, 489, 489, 489, 489, 542, 542, 547, 547, 547, 547, 599, 599, 625, 625, 625, 625, 647, 647, 652, 652, 652, 652, 707, 707, 752, 752], "M": [-471, -467, -107, -100, 113, 114, 118, 140, 145, 163, 169, 173, 183, 201, 205, 209, 217, 233, 243, 245, 248, 262, 274, 282, 290, 291, 299, 299, 312, 313, 319, 328, 340, 348, 349, 366, 368, 372, 375, 381, 383, 386, 389, 404, 406, 413, 436, 443, 459, 460, 464, 466, 468, 479, 486, 491, 530, 558, 559, 581, 591, 598, 607, 611, 613, 613, 615, 627, 632, 635, 637, 646, 656, 666, 687, 694, 709, 718], "L": [-468, -468, -103, -103, 115, 115, 121, 121, 154, 154, 174, 174, 186, 186, 217, 217, 228, 228, 254, 254, 256, 256, 263, 263, 288, 288, 302, 302, 312, 312, 318, 318, 344, 344, 354, 354, 374, 374, 384, 384, 388, 388, 390, 390, 413, 413, 437, 437, 463, 463, 468, 468, 473, 473, 485, 485, 543, 543, 569, 569, 586, 586, 610, 610, 614, 614, 623, 623, 631, 631, 648, 648, 663, 663, 689, 689, 712, 712]}, "dispersion_cm-1": {"(ζ, 0, 0)": {"ζ = 0": [-536, -533, 0, 0, 0, 84, 86, 89, 89, 138, 149, 149, 167, 173, 210, 217, 217, 226, 231, 231, 253, 266, 269, 271, 271, 294, 312, 313, 314, 329, 336, 341, 341, 341, 349, 353, 362, 364, 364, 365, 373, 407, 407, 429, 429, 440, 440, 444, 447, 453, 455, 486, 491, 494, 494, 513, 536, 540, 540, 551, 552, 572, 589, 607, 622, 625, 625, 643, 647, 647, 647, 657, 658, 658, 686, 709, 714, 748], "ζ = 1/4*": [-503, -502, -38, 53, 63, 100, 119, 130, 139, 142, 151, 157, 169, 178, 204, 207, 228, 236, 243, 247, 254, 258, 264, 281, 287, 290, 300, 300, 307, 318, 323, 334, 340, 346, 348, 350, 358, 365, 372, 375, 389, 400, 403, 408, 422, 435, 443, 451, 452, 457, 459, 476, 479, 480, 487, 505, 527, 547, 554, 563, 568, 579, 601, 613, 616, 621, 622, 635, 639, 639, 648, 649, 653, 675, 692, 699, 708, 728], "ζ = 1/2": [-471, -467, -107, -100, 113, 114, 118, 140, 145, 163, 169, 173, 183, 201, 205, 209, 217, 233, 243, 245, 248, 262, 274, 282, 290, 291, 299, 299, 312, 313, 319, 328, 340, 348, 349, 366, 368, 372, 375, 381, 383, 386, 389, 404, 406, 413, 436, 443, 459, 460, 464, 466, 468, 479, 486, 491, 530, 558, 559, 581, 591, 598, 607, 611, 613, 613, 615, 627, 632, 635, 637, 646, 656, 666, 687, 694, 709, 718]}, "(ζ, ζ, 0)": {"ζ = 0": [-536, -533, 0, 0, 0, 84, 86, 89, 89, 138, 149, 149, 167, 173, 210, 217, 217, 226, 231, 231, 253, 266, 269, 271, 271, 294, 312, 313, 314, 329, 336, 341, 341, 341, 349, 353, 362, 364, 364, 365, 373, 407, 407, 429, 429, 440, 440, 444, 447, 453, 455, 486, 491, 494, 494, 513, 536, 540, 540, 551, 552, 572, 589, 607, 622, 625, 625, 643, 647, 647, 647, 657, 658, 658, 686, 709, 714, 748], "ζ = 1/3*": [-455, -447, -44, -44, 105, 105, 130, 146, 146, 164, 167, 178, 178, 183, 210, 210, 225, 226, 226, 242, 242, 275, 275, 276, 281, 281, 297, 302, 314, 314, 321, 327, 327, 340, 340, 345, 373, 373, 381, 387, 387, 397, 399, 399, 421, 423, 436, 436, 450, 450, 456, 468, 470, 470, 493, 493, 513, 545, 582, 582, 596, 596, 599, 607, 607, 610, 623, 627, 627, 636, 652, 657, 658, 658, 691, 691, 704, 704], "ζ = 1/2": [-471, -467, -107, -100, 113, 114, 118, 140, 145, 163, 169, 173, 183, 201, 205, 209, 217, 233, 243, 245, 248, 262, 274, 282, 290, 291, 299, 299, 312, 313, 319, 328, 340, 348, 349, 366, 368, 372, 375, 381, 383, 386, 389, 404, 406, 413, 436, 443, 459, 460, 464, 466, 468, 479, 486, 491, 530, 558, 559, 581, 591, 598, 607, 611, 613, 613, 615, 627, 632, 635, 637, 646, 656, 666, 687, 694, 709, 718]}, "(0, 0, ζ)": {"ζ = 0": [-536, -533, 0, 0, 0, 84, 86, 89, 89, 138, 138, 149, 149, 167, 210, 210, 217, 217, 231, 231, 259, 266, 266, 271, 271, 294, 312, 312, 314, 314, 336, 341, 341, 349, 353, 353, 362, 364, 364, 365, 372, 394, 407, 407, 429, 429, 440, 440, 447, 447, 453, 463, 491, 491, 494, 494, 536, 540, 540, 546, 552, 552, 591, 607, 622, 622, 625, 625, 643, 647, 647, 649, 658, 658, 700, 714, 746, 748], "ζ = 1/4*": [-536, -533, 32, 32, 61, 81, 81, 84, 86, 139, 139, 147, 147, 154, 210, 210, 214, 214, 240, 240, 261, 263, 263, 275, 275, 283, 299, 299, 326, 326, 340, 340, 347, 350, 350, 351, 359, 359, 361, 369, 371, 391, 412, 412, 428, 428, 441, 441, 446, 446, 453, 460, 489, 489, 492, 492, 538, 542, 542, 545, 551, 551, 593, 604, 623, 623, 625, 625, 644, 648, 648, 649, 656, 656, 702, 712, 749, 750], "ζ = 1/2": [-534, -534, 60, 60, 60, 60, 85, 85, 116, 116, 143, 143, 143, 143, 211, 211, 211, 211, 254, 254, 254, 254, 269, 269, 285, 285, 285, 285, 337, 337, 337, 337, 350, 350, 350, 350, 356, 356, 361, 361, 383, 383, 422, 422, 422, 422, 444, 444, 444, 444, 456, 456, 489, 489, 489, 489, 542, 542, 547, 547, 547, 547, 599, 599, 625, 625, 625, 625, 647, 647, 652, 652, 652, 652, 707, 707, 752, 752]}}, "density_of_states": {"bin_width_cm-1": 40, "percent_of_modes": [0, 1, 3, 4, 5, 6, 7, 8, 8, 8, 6, 9, 3, 4, 4, 9, 6, 5, 1], "percent_imaginary": 4.3}, "mean_frequency_cm-1": null, "zero_point_energy_meV_per_atom": null, "vibrational_entropy_J_per_K_mol_atoms": null, "isochoric_heat_capacity_J_per_K_mol_atoms": null}, "ground_state": {"method": "r²SCAN+U", "program": "our DFT code", "energy_above_hull_meV_per_atom": 53, "magnetic_order": "ferromagnetic", "kind_of_order_is_decided_in_this_method": false}, "notes_on_the_results": {"notes": ["For the interpolation, each force constant, apart from the dipoles' part, which is summed by Ewald's method, is shared among its pair's periodic images, with weights that fall as the seventh power of their distance, and the shares are then adjusted to meet Born and Huang's conditions of rotational invariance and zero stress. That leaves the modes at the superlattice's own wavevectors as they were calculated.", "There are imaginary modes at 4 of the 4 wavevectors that were calculated. The lowest calculated mode is 536i cm⁻¹ at Γ. It has 96% of its kinetic energy on O, and moves the atoms mostly perpendicular to c. O moves furthest. So the crystal, as calculated, would distort at 0 K.", "The optical frequencies at Γ are without the shift of the longitudinal modes, which takes none above the highest.", "The sums over the modes don't count as values, since they need every mode to be real. With every imaginary mode, which is 4.3% of all, taken as a real one of the same size, the sums over the zone give a mean frequency of 399 cm⁻¹, a zero-point energy of 74.2 meV per atom, and at 298 K an entropy of 16.0 and a heat capacity of 18.1 J/(K·mol of atoms). The lowest gap in the spectrum runs from 679 to 686 cm⁻¹.", "In a magnet with a gap, an imaginary mode of over half the spectrum's highest frequency may mean that the electrons' calculated state is itself unstable, or nearly so, to another order of charges or orbitals. Its size may then be far off, and it needn't show that the real crystal distorts.", "The forces are those of its calculated ferromagnetic order at 0 K.", "The dispersion's lines are in the reciprocal axes of the conventional cell, and run from Γ up to the wave that doubles the primitive cell. A point with * is interpolated, which is least sure for the lowest branches, and can make a real mode imaginary, or an imaginary one real. At ζ = 0 the longitudinal modes have their shift for that direction.", "The remaining notes are on the crystal's structure and ground state.", "Another structure of this formula, one from the Materials Project in space group P31c, lies 10 meV per atom below the crystal.", "The magnetic order is undecided, since the lowest states are too close to rank with confidence."]}, "run_times": {"this_property": ["Our DFT code, r²SCAN+U single point, 78 runs (spin-polarised): from 37 s (26 atoms, 288 k-points) to 15 min (52 atoms, 144 k-points) on 16 vCPUs (AMD EPYC), summing to 7.9 h.", "Our DFT code, PBEsol+U single point, 3 runs (26 atoms, spin-polarised): from 17 s (48 k-points) to 42 s (192 k-points) on 4 vCPUs, summing to 79 s.", "Our DFT code, PBEsol+U single point (26 atoms, 196 k-points, spin-polarised): 3 s on one H100 GPU.", "Our DFT code, PBEsol+U search for the lowest filling of the orbitals (26 atoms, 18 k-points, spin-polarised, light settings): 64 s on 4 vCPUs (AMD EPYC 9R45).", "Our DFT code, PBEsol+U relaxation (26 atoms, 75 k-points, spin-polarised, 5 steps): 28 s on 4 vCPUs (AMD EPYC 9R45).", "Our DFT code, PBEsol+U single point with band energies (26 atoms, 196 k-points, bands at 63 k-points, spin-polarised): 1.8 min on 4 vCPUs (Intel Xeon Platinum 8488C).", "Our DFT code, PBEsol+U single point with band energies (26 atoms, 196 k-points, bands at 16 k-points, spin-polarised): 32 s on 16 vCPUs (AMD EPYC).", "Our DFT code, PBEsol+U DFPT permittivity and Born charges with their ground state (26 atoms, 108 k-points, 160-point k-mesh for the field's response in a reduced basis, spin-polarised): 4.9 min on 16 vCPUs (AMD EPYC).", "phonopy, phonon spectrum and thermal properties from given force constants (26 atoms): 6 s on 4 vCPUs (AMD EPYC).", "phonopy, phonon spectrum and thermal properties from given force constants (26 atoms): 59 s on 1 vCPU (Intel Xeon).", "phonopy, phonon density of states from given force constants (26 atoms): 15 s on 1 vCPU (Intel Xeon).", "phonopy, phonon dispersion from given force constants (26 atoms): 1 s on 1 vCPU (Intel Xeon).", "Together these used 128 vCPU-hours and 3 s of an H100."]}}